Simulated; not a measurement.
{"material": "amorphous SiO₂/largely crystalline HfO₂ with an oxide layer of 75% Po and 25% In", "family": "dipole layers between amorphous silica and largely crystalline hafnia", "design": {"dopant": "Po", "codopant": "In", "share": 25}, "added_cations_1e14_per_cm2": {"In": 1.81, "Po": 5.44}, "method": "Learned potentials made this structure. NEP89 quenched the two films, and PET-MAD relaxed them, and then, with every mass set to 25 u, melted the middle of the stack at 5000 K, held it at 3200 K for 4.5 ps, cooled it to 1400 K in 9 ps and then to 100 K, and relaxed it. r²SCAN at 500 eV (PAW, Γ point, dipole correction) then relaxed it for up to 12 steps, towards 0.12 eV/Å. Atoms tagged 0 stayed where the potentials put them, and those tagged 2 moved as one body. The undoped stacks' and crystalline oxides' values were calculated beforehand in the DFT code, with the same PAW files. A threshold shift is the vacuum step of a blank, which is the same stack with a layer of HfO₂, less this stack's.", "check_against_measurements": "This method missed its check: for six elements, differences between mean shifts were 0.32 V off, where 0.25 was allowed and predicting no change gives 0.44. That supports a large change's direction, and not its size. The other quantities are unchecked. No measured shift was compared for In. No measured shift was compared for Po.", "limits": "There is no silicon channel, gate metal or fixed charge, and the layer was put at the interface by hand. The potentials have no explicit long-range electrostatics. PET-MAD's energies favour large dipoles more than r²SCAN's do, so it probably exaggerates differences between layers. The slab's free faces can set its gap. The melt's height is fixed by an assumed volume for each oxide, which the added thickness mostly repeats.", "note": "This is one small glass. Its step scatters from glass to glass by 0.6 to 1.2 V, depending on the layer, so only the mean of many is a prediction. A state's shares are as the DFT code divides it among the atoms, and another division would give other shares.", "zero_of_the_shifts": "The blank only adds HfO₂ to HfO₂, which should shift nothing, yet its vacuum step lies 0.26 ± 0.05 V from that of the stack with no layer, for an unknown cause. So the zero of these shifts is unsure by about that much, and those from the blank were mostly more negative than the measured ones.", "threshold_shift_of_all_cells_V": {"mean": -0.716, "standard_error": 0.068, "cells": 125, "mean_from_the_stack_with_no_layer": -0.455}, "r2SCAN": {"vacuum_step_hafnia_less_silica_eV": -0.667, "slab_gap_eV": 2.52, "highest_filled_state_shares": {"Si": 0.0, "O": 0.94, "Hf": 0.06, "Po": 0.0, "In": 0.0}, "lowest_empty_state_shares": {"Si": 0.02, "O": 0.44, "Hf": 0.01, "Po": 0.34, "In": 0.19}, "threshold_shift_V": -0.493, "largest_force_left_eV_per_angstrom": 0.106, "dopants": {"In": {"effective_coordination_number": 4.55, "oxygen_bond_angstrom": 2.119, "share_of_its_oxygens_on_Si": 0.33, "share_of_its_oxygens_on_Hf": 0.33}, "Po": {"effective_coordination_number": 4.03, "oxygen_bond_angstrom": 2.11, "share_of_its_oxygens_on_Si": 0.33, "share_of_its_oxygens_on_Hf": 0.46}}, "Si_O_Si_bridges": 40, "oxygens_on_one_Si": 16, "O_O_bonds": 0}, "structure_from_the_learned_potentials": {"cell_angstrom": [10.5, 10.5, 30.0], "elements": "Si Si O O Si O Si O Si Si O O O O O O Si O O Si O O Si O O O O O Si O O O O Si O O Si Si O O Si O Si Si O O Si Si O O O O O O Si O O O O O O O Si O O Si O Si Si O O Si O O O O O O Hf O Hf O O O Hf O O O O O O O Hf O O Hf O O O Hf O Hf Hf Hf Hf O Hf O Hf Hf O Hf O O O O O Hf O O Hf Hf O O Hf Hf O O O O O O O O O Hf Hf O O O Hf O Hf Hf Po Po O O O O Po O O O O O Po Po O O Po O O O O In In", "tags": "01010000111000011101111001001111111001100001110001010110001110011110111022211112211121111122122211112122122121122121211221212111121112221121111211111111111111111111111", "positions_angstrom": [[4.026, 0.804, 6.234], [0.341, 9.717, 16.289], [7.85, 9.579, 5.388], [8.127, 5.829, 9.964], [6.425, 9.243, 6.145], [7.815, 1.216, 8.602], [9.622, 6.257, 6.063], [5.628, 2.714, 8.881], [6.896, 8.659, 10.831], [2.892, 2.257, 10.773], [1.318, 6.452, 9.327], [0.784, 2.546, 5.543], [5.471, 4.987, 5.594], [0.204, 5.222, 5.362], [9.85, 6.064, 7.682], [6.282, 7.589, 9.815], [6.956, 2.144, 9.575], [2.051, 9.629, 9.356], [6.724, 6.075, 7.655], [6.708, 6.154, 9.259], [10.276, 4.344, 9.713], [3.578, 3.636, 10.248], [9.397, 4.464, 13.651], [9.876, 7.841, 5.716], [8.093, 5.905, 5.553], [5.576, 9.477, 11.307], [2.8, 4.302, 5.482], [1.184, 4.244, 7.556], [8.884, 4.494, 10.479], [6.532, 1.315, 10.904], [9.268, 5.969, 14.133], [1.897, 1.814, 9.567], [5.287, 8.513, 17.009], [4.684, 4.003, 9.166], [5.583, 5.154, 9.839], [3.598, 0.368, 7.767], [8.024, 10.09, 8.511], [8.279, 8.87, 13.332], [7.656, 7.966, 12.09], [4.524, 2.376, 6.078], [1.084, 0.961, 5.846], [5.212, 10.276, 5.761], [9.383, 9.387, 5.958], [0.754, 2.492, 14.714], [5.205, 1.094, 13.075], [3.952, 1.003, 10.728], [1.238, 4.073, 5.944], [2.177, 0.593, 8.556], [4.113, 4.438, 7.735], [1.872, 9.892, 20.346], [6.049, 7.687, 5.747], [4.774, 3.03, 15.515], [2.629, 0.649, 5.365], [8.044, 9.505, 10.016], [5.23, 0.525, 11.532], [6.734, 9.429, 7.748], [9.28, 9.691, 7.563], [1.032, 0.646, 7.434], [7.924, 3.275, 10.1], [2.425, 2.529, 12.255], [9.834, 9.194, 13.042], [10.432, 10.447, 5.264], [4.257, 4.004, 6.177], [2.346, 2.366, 15.04], [9.041, 4.433, 12.064], [0.604, 10.175, 13.421], [0.211, 1.228, 13.784], [0.467, 5.274, 8.576], [8.136, 0.859, 16.497], [9.429, 0.056, 15.978], [7.054, 1.323, 15.332], [6.55, 6.152, 6.06], [5.494, 9.787, 23.924], [7.959, 8.368, 22.581], [2.944, 9.911, 24.037], [5.377, 1.887, 17.694], [3.964, 10.499, 15.616], [1.702, 2.918, 20.372], [2.585, 4.613, 19.758], [10.467, 9.939, 24.08], [9.795, 1.364, 23.727], [5.829, 4.654, 17.904], [0.245, 8.149, 22.068], [7.523, 6.347, 20.556], [9.562, 4.702, 23.594], [7.876, 7.663, 17.435], [0.052, 5.626, 16.648], [8.159, 2.336, 17.285], [2.672, 5.235, 17.883], [0.123, 4.941, 21.859], [3.055, 6.568, 23.964], [7.984, 4.516, 22.41], [4.839, 1.615, 19.613], [0.559, 3.027, 23.873], [8.428, 6.394, 24.055], [6.715, 9.972, 22.354], [2.368, 7.294, 11.942], [0.099, 2.669, 16.182], [4.768, 6.637, 19.409], [1.139, 6.748, 17.913], [5.523, 1.312, 22.118], [8.914, 6.682, 15.999], [4.198, 8.251, 23.475], [1.888, 3.023, 22.348], [1.138, 0.871, 19.182], [2.711, 8.278, 22.061], [1.6, 9.974, 22.43], [1.574, 9.933, 12.171], [4.25, 1.064, 23.728], [6.527, 3.623, 16.414], [4.766, 7.813, 14.11], [9.621, 8.043, 23.632], [0.368, 6.454, 23.936], [5.261, 8.338, 21.724], [2.789, 4.816, 22.12], [9.688, 10.216, 19.206], [5.776, 1.755, 24.736], [6.208, 4.68, 19.833], [5.85, 3.635, 12.968], [8.646, 2.974, 24.436], [6.924, 6.343, 22.537], [9.448, 5.532, 20.259], [8.034, 0.884, 23.006], [7.322, 0.008, 20.477], [4.318, 4.952, 23.629], [3.657, 1.655, 16.566], [8.36, 4.299, 19.239], [5.457, 5.047, 21.888], [6.17, 5.431, 15.31], [3.475, 3.028, 23.798], [10.483, 8.192, 16.74], [9.958, 7.229, 19.269], [0.446, 4.877, 18.99], [5.547, 6.78, 23.911], [2.728, 1.16, 22.206], [1.682, 6.478, 22.366], [9.771, 3.854, 17.551], [2.48, 6.967, 15.95], [6.007, 4.307, 24.415], [6.674, 2.602, 19.978], [8.212, 1.382, 19.295], [4.531, 10.14, 19.744], [3.666, 8.436, 20.087], [6.836, 2.821, 23.496], [7.272, 1.923, 13.275], [8.313, 8.633, 19.126], [2.953, 1.635, 18.494], [2.015, 6.507, 20.296], [1.138, 9.575, 14.853], [8.236, 4.854, 16.647], [5.602, 9.347, 15.232], [8.278, 3.494, 14.398], [7.961, 8.146, 14.735], [4.341, 3.638, 19.951], [3.822, 5.307, 13.533], [10.058, 2.19, 19.024], [5.81, 5.755, 13.392], [1.162, 8.306, 10.675], [2.869, 7.943, 18.238], [7.532, 0.04, 17.777], [4.289, 6.642, 17.276], [7.469, 10.248, 13.228], [0.242, 1.161, 22.042], [0.376, 3.835, 13.868], [1.231, 0.068, 17.323], [3.822, 3.12, 13.618], [2.715, 7.15, 13.957]]}, "structure_after_r2SCAN": {"cell_angstrom": [10.5, 10.5, 30.0], "elements": "Si Si O O Si O Si O Si Si O O O O O O Si O O Si O O Si O O O O O Si O O O O Si O O Si Si O O Si O Si Si O O Si Si O O O O O O Si O O O O O O O Si O O Si O Si Si O O Si O O O O O O Hf O Hf O O O Hf O O O O O O O Hf O O Hf O O O Hf O Hf Hf Hf Hf O Hf O Hf Hf O Hf O O O O O Hf O O Hf Hf O O Hf Hf O O O O O O O O O Hf Hf O O O Hf O Hf Hf Po Po O O O O Po O O O O O Po Po O O Po O O O O In In", "tags": "01010000111000011101111001001111111001100001110001010110001110011110111022211112211121111122122211112122122121122121211221212111121112221121111211111111111111111111111", "positions_angstrom": [[4.026, 0.804, 6.234], [0.348, 9.776, 16.259], [7.85, 9.579, 5.388], [8.116, 5.834, 9.956], [6.425, 9.243, 6.145], [7.815, 1.216, 8.602], [9.622, 6.257, 6.063], [5.628, 2.714, 8.881], [6.881, 8.67, 10.832], [2.872, 2.256, 10.765], [1.266, 6.447, 9.375], [0.784, 2.546, 5.543], [5.471, 4.987, 5.594], [0.204, 5.222, 5.362], [9.85, 6.064, 7.682], [6.266, 7.595, 9.822], [6.951, 2.142, 9.577], [2.034, 9.624, 9.346], [6.724, 6.075, 7.655], [6.696, 6.163, 9.256], [10.245, 4.306, 9.664], [3.576, 3.625, 10.239], [9.4, 4.493, 13.621], [9.876, 7.841, 5.716], [8.093, 5.905, 5.553], [5.565, 9.492, 11.314], [2.8, 4.302, 5.482], [1.184, 4.244, 7.556], [8.878, 4.494, 10.455], [6.521, 1.314, 10.905], [9.232, 5.998, 14.101], [1.88, 1.815, 9.561], [5.355, 8.492, 17.008], [4.683, 4.003, 9.164], [5.575, 5.159, 9.838], [3.598, 0.368, 7.767], [8.024, 10.09, 8.511], [8.257, 8.894, 13.339], [7.622, 7.985, 12.104], [4.524, 2.376, 6.078], [1.084, 0.961, 5.846], [5.212, 10.276, 5.761], [9.383, 9.387, 5.958], [0.721, 2.522, 14.677], [5.186, 1.122, 13.07], [3.93, 0.999, 10.728], [1.238, 4.073, 5.944], [2.177, 0.593, 8.556], [4.113, 4.438, 7.735], [1.919, 9.908, 20.319], [6.049, 7.687, 5.747], [4.737, 3.039, 15.483], [2.629, 0.649, 5.365], [8.044, 9.503, 10.019], [5.212, 0.541, 11.539], [6.734, 9.429, 7.748], [9.28, 9.691, 7.563], [1.032, 0.646, 7.434], [7.899, 3.27, 10.139], [2.397, 2.544, 12.242], [9.817, 9.183, 13.03], [10.432, 10.447, 5.264], [4.257, 4.004, 6.177], [2.311, 2.34, 14.996], [9.068, 4.459, 12.033], [0.548, 10.229, 13.381], [0.126, 1.279, 13.741], [0.467, 5.274, 8.576], [8.132, 0.899, 16.461], [9.43, 0.105, 15.934], [7.049, 1.374, 15.3], [6.55, 6.152, 6.06], [5.544, 9.787, 23.901], [8.009, 8.367, 22.558], [2.994, 9.91, 24.014], [5.355, 1.897, 17.632], [3.959, 10.475, 15.634], [1.722, 2.895, 20.35], [2.578, 4.606, 19.724], [10.517, 9.938, 24.057], [9.845, 1.364, 23.704], [5.828, 4.678, 17.869], [0.288, 8.137, 22.042], [7.592, 6.383, 20.535], [9.612, 4.701, 23.571], [7.91, 7.603, 17.485], [0.024, 5.668, 16.643], [8.149, 2.368, 17.254], [2.709, 5.243, 17.853], [0.175, 4.936, 21.835], [3.105, 6.568, 23.942], [8.033, 4.516, 22.387], [4.833, 1.64, 19.566], [0.609, 3.027, 23.851], [8.478, 6.393, 24.032], [6.765, 9.972, 22.331], [2.385, 7.408, 11.961], [0.067, 2.704, 16.137], [4.833, 6.643, 19.395], [1.188, 6.777, 17.856], [5.573, 1.311, 22.095], [8.888, 6.7, 15.99], [4.248, 8.25, 23.452], [1.938, 3.023, 22.325], [1.13, 0.887, 19.184], [2.761, 8.277, 22.038], [1.65, 9.973, 22.408], [1.474, 10.036, 12.09], [4.3, 1.064, 23.705], [6.504, 3.624, 16.397], [4.773, 7.842, 14.111], [9.67, 8.042, 23.609], [0.418, 6.453, 23.913], [5.303, 8.354, 21.693], [2.839, 4.815, 22.097], [9.74, 10.204, 19.16], [5.826, 1.754, 24.713], [6.234, 4.697, 19.809], [5.845, 3.668, 12.946], [8.696, 2.973, 24.413], [6.974, 6.342, 22.514], [9.501, 5.528, 20.24], [8.084, 0.883, 22.983], [7.399, -0.044, 20.442], [4.368, 4.951, 23.606], [3.612, 1.646, 16.546], [8.37, 4.345, 19.202], [5.522, 5.025, 21.854], [6.136, 5.45, 15.28], [3.525, 3.028, 23.775], [10.495, 8.257, 16.734], [10.021, 7.233, 19.266], [0.469, 4.861, 18.961], [5.597, 6.78, 23.888], [2.778, 1.159, 22.183], [1.732, 6.477, 22.344], [9.753, 3.88, 17.526], [2.458, 6.993, 15.951], [6.057, 4.306, 24.393], [6.693, 2.587, 19.893], [8.226, 1.349, 19.256], [4.575, 10.16, 19.706], [3.709, 8.466, 20.079], [6.886, 2.82, 23.473], [7.253, 1.951, 13.257], [8.387, 8.6, 19.152], [2.952, 1.655, 18.478], [2.05, 6.497, 20.265], [1.124, 9.639, 14.801], [8.217, 4.854, 16.583], [5.596, 9.353, 15.27], [8.3, 3.492, 14.329], [7.928, 8.181, 14.745], [4.368, 3.67, 19.905], [3.795, 5.328, 13.523], [10.048, 2.205, 18.975], [5.76, 5.759, 13.387], [1.164, 8.347, 10.688], [2.914, 7.967, 18.236], [7.546, 0.051, 17.717], [4.333, 6.638, 17.302], [7.495, 10.298, 13.225], [0.285, 1.16, 22.009], [0.391, 3.887, 13.845], [1.251, 0.148, 17.267], [3.799, 3.128, 13.601], [2.712, 7.195, 13.98]]}, "run_times": ["melt and quench of 2 cells with the learned potential PET-MAD, 64 runs (167 atoms): 2,156 to 4,934 s each on 4 vCPUs (AMD EPYC, Intel Xeon).", "r²SCAN relaxation, 125 runs (167 atoms): 555 to 2,486 s each on 16 vCPUs (AMD EPYC, Intel Xeon).", "HSE06 single point, 4 runs (167 atoms): 668 to 1,699 s each on 16 vCPUs (AMD EPYC, Intel Xeon)."]}